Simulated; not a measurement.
{"material": "amorphous SiO₂/largely crystalline HfO₂ with an oxide layer of 75% Ca and 25% W", "family": "dipole layers between amorphous silica and largely crystalline hafnia", "design": {"dopant": "W", "codopant": "Ca", "share": 75}, "added_cations_1e14_per_cm2": {"Ca": 5.44, "W": 1.81}, "method": "Learned potentials made this structure. NEP89 quenched the two films, and PET-MAD relaxed them, and then, with every mass set to 25 u, melted the middle of the stack at 5000 K, held it at 3200 K for 4.5 ps, cooled it to 1400 K in 9 ps and then to 100 K, and relaxed it. r²SCAN at 500 eV (PAW, Γ point, dipole correction) then relaxed it for up to 12 steps, towards 0.12 eV/Å. Atoms tagged 0 stayed where the potentials put them, and those tagged 2 moved as one body. The undoped stacks' and crystalline oxides' values were calculated beforehand in the DFT code, with the same PAW files. A threshold shift is the vacuum step of a blank, which is the same stack with a layer of HfO₂, less this stack's.", "check_against_measurements": "This method missed its check: for six elements, differences between mean shifts were 0.32 V off, where 0.25 was allowed and predicting no change gives 0.44. That supports a large change's direction, and not its size. The other quantities are unchecked. No measured shift was compared for Ca. No measured shift was compared for W.", "limits": "There is no silicon channel, gate metal or fixed charge, and the layer was put at the interface by hand. The potentials have no explicit long-range electrostatics. PET-MAD's energies favour large dipoles more than r²SCAN's do, so it probably exaggerates differences between layers. The slab's free faces can set its gap. The melt's height is fixed by an assumed volume for each oxide, which the added thickness mostly repeats.", "note": "This is one small glass. Its step scatters from glass to glass by 0.6 to 1.2 V, depending on the layer, so only the mean of many is a prediction. A state's shares are as the DFT code divides it among the atoms, and another division would give other shares.", "zero_of_the_shifts": "The blank only adds HfO₂ to HfO₂, which should shift nothing, yet its vacuum step lies 0.26 ± 0.05 V from that of the stack with no layer, for an unknown cause. So the zero of these shifts is unsure by about that much, and those from the blank were mostly more negative than the measured ones.", "threshold_shift_of_all_cells_V": {"mean": -0.67, "standard_error": 0.084, "cells": 128, "mean_from_the_stack_with_no_layer": -0.406}, "r2SCAN": {"vacuum_step_hafnia_less_silica_eV": -0.997, "slab_gap_eV": 3.802, "highest_filled_state_shares": {"O": 0.96, "Si": 0.0, "Hf": 0.04, "W": 0.0, "Ca": 0.0}, "lowest_empty_state_shares": {"O": 0.43, "Si": 0.0, "Hf": 0.56, "W": 0.0, "Ca": 0.0}, "threshold_shift_V": 0.201, "largest_force_left_eV_per_angstrom": 0.109, "dopants": {"Ca": {"effective_coordination_number": 4.73, "oxygen_bond_angstrom": 2.322, "share_of_its_oxygens_on_Si": 0.2, "share_of_its_oxygens_on_Hf": 0.64}, "W": {"effective_coordination_number": 4.22, "oxygen_bond_angstrom": 1.809, "share_of_its_oxygens_on_Si": 0.0, "share_of_its_oxygens_on_Hf": 0.44}}, "Si_O_Si_bridges": 46, "oxygens_on_one_Si": 4, "O_O_bonds": 0}, "structure_from_the_learned_potentials": {"cell_angstrom": [10.5, 10.5, 29.0], "elements": "O Si O O Si O O O Si O O O Si Si O O Si O O Si Si Si O O O O O O O Si Si O O Si O Si Si O Si O O O O O O O Si O O Si O Si O Si O Si O O O Si O O O Si O O Si Si O O O O O O Hf O O Hf O Hf O Hf O O Hf O O O O O O Hf O O Hf Hf O O Hf O Hf O O O O O O Hf Hf Hf O Hf O Hf Hf O Hf O O O O Hf O O O Hf Hf O O Hf O O O Hf O O Hf O O O Hf O O O W Ca O O Ca O Ca O O O O Ca W O O O O Ca Ca O", "tags": "11101001111001111000000001101101110011010000100011111010011010010000101122212222121121212211212111112211211111222112112211221221122212111222122111111111111111111111", "positions_angstrom": [[3.108, 7.134, 12.508], [9.639, 9.643, 12.018], [5.98, 6.185, 9.106], [5.727, 4.44, 7.308], [3.018, 7.972, 11.15], [9.86, 3.636, 5.908], [4.069, 10.345, 7.647], [7.711, 7.825, 10.434], [0.724, 1.742, 11.85], [6.819, 3.847, 9.661], [6.025, 7.956, 12.592], [3.89, 1.062, 5.305], [5.192, 7.603, 6.093], [6.058, 0.998, 10.804], [0.802, 5.082, 10.208], [3.217, 5.724, 9.105], [1.646, 6.166, 9.303], [2.062, 2.992, 5.657], [9.553, 6.292, 6.066], [6.739, 4.906, 8.466], [4.602, 10.347, 6.102], [10.162, 10.208, 6.534], [0.714, 2.523, 7.845], [4.682, 3.587, 5.22], [3.867, 2.398, 7.563], [10.219, 0.606, 12.454], [2.24, 1.406, 12.286], [0.279, 1.008, 5.737], [8.878, 2.241, 9.12], [8.572, 8.693, 9.357], [3.622, 2.554, 5.944], [1.735, 7.551, 10.189], [4.79, 1.133, 11.824], [6.931, 8.693, 11.562], [6.201, 0.14, 6.269], [4.479, 6.776, 8.936], [10.039, 7.057, 13.628], [0.602, 1.583, 10.256], [4.22, 1.172, 8.589], [3.168, 0.955, 9.803], [7.399, 4.626, 5.332], [4.439, 8.884, 5.395], [8.222, 4.952, 7.78], [5.248, 6.187, 5.298], [5.647, 1.419, 9.287], [1.017, 6.368, 7.774], [5.783, 4.693, 5.716], [9.318, 7.638, 8.402], [10.24, 5.813, 12.566], [10.415, 4.622, 11.512], [2.961, 9.544, 11.645], [3.314, 0.613, 11.384], [8.084, 9.498, 12.499], [8.778, 4.847, 6.233], [6.301, 9.925, 10.74], [7.301, 9.563, 6.772], [8.658, 9.953, 5.993], [0.54, 3.3, 12.282], [10.464, 8.446, 12.764], [10.303, 7.266, 7.158], [7.343, 1.884, 11.237], [10.142, 0.188, 8.088], [4.367, 7.405, 7.463], [8.038, 3.007, 10.273], [7.586, 9.566, 8.375], [0.325, 8.695, 6.504], [10.347, 1.604, 8.856], [0.586, 2.57, 6.229], [8.968, 4.068, 11.044], [6.732, 8.081, 6.37], [9.568, 9.532, 10.38], [4.306, 7.841, 10.144], [8.832, 9.43, 21.765], [5.333, 6.707, 21.964], [1.834, 8.181, 23.35], [7.036, 2.782, 20.089], [3.575, 1.785, 23.774], [0.08, 0.344, 22.244], [5.326, 4.177, 21.768], [0.08, 5.593, 22.251], [4.588, 7.962, 19.29], [5.335, 8.18, 23.355], [3.41, 5.61, 20.077], [0.991, 10.092, 15.063], [7.081, 0.343, 22.251], [6.006, 6.595, 17.615], [7.079, 1.782, 23.779], [10.331, 5.131, 20.115], [0.083, 9.476, 23.717], [1.831, 6.706, 21.962], [7.047, 10.457, 20.12], [9.029, 3.252, 19.794], [1.83, 1.457, 21.958], [2.77, 7.424, 16.608], [8.827, 2.929, 23.355], [1.003, 6.524, 16.822], [5.382, 4.073, 18.654], [5.712, 9.631, 17.424], [1.946, 1.15, 19.021], [8.375, 4.336, 18.323], [1.827, 2.928, 23.351], [7.086, 9.476, 23.727], [5.706, 3.821, 13.413], [5.945, 1.762, 16.136], [3.583, 7.037, 23.774], [0.057, 0.014, 17.726], [5.343, 1.437, 18.486], [4.993, 2.626, 20.065], [4.694, 7.977, 16.75], [6.868, 2.799, 17.764], [0.08, 1.782, 23.775], [3.581, 5.593, 22.249], [8.832, 6.707, 21.963], [5.221, 9.889, 19.366], [1.727, 4.458, 19.432], [8.83, 1.46, 21.962], [4.206, 0.626, 16.608], [0.499, 2.739, 19.328], [3.585, 9.479, 23.726], [0.084, 7.034, 23.778], [8.48, 1.613, 18.383], [8.96, 10.264, 19.309], [5.338, 9.427, 21.769], [5.331, 1.456, 21.965], [5.669, 7.27, 15.187], [8.834, 8.18, 23.352], [7.08, 5.592, 22.252], [1.59, 4.724, 17.406], [9.453, 6.402, 17.02], [3.58, 0.343, 22.248], [7.071, 4.225, 23.729], [1.837, 9.428, 21.764], [3.737, 0.629, 20.254], [5.327, 2.931, 23.354], [3.005, 2.905, 19.578], [0.232, 0.207, 20.157], [5.418, 6.025, 19.356], [8.822, 4.179, 21.771], [7.085, 7.033, 23.78], [1.828, 4.178, 21.768], [9.118, 6.462, 18.955], [0.073, 4.225, 23.725], [3.576, 4.228, 23.726], [2.477, 1.674, 17.18], [10.249, 0.438, 15.974], [2.382, 8.562, 14.254], [3.99, 4.587, 15.364], [3.18, 9.995, 18.236], [7.044, 8.953, 14.504], [10.442, 2.168, 15.619], [4.964, 6.167, 13.346], [6.657, 4.012, 16.047], [3.86, 1.998, 14.934], [8.663, 10.327, 15.488], [0.743, 7.028, 18.761], [7.51, 6.039, 15.96], [5.201, 3.321, 15.02], [4.114, 9.563, 15.405], [8.704, 8.382, 18.924], [0.703, 6.902, 14.771], [8.568, 7.155, 14.23], [2.33, 8.2, 19.709], [1.995, 3.192, 15.667], [7.236, 5.965, 20.144]]}, "structure_after_r2SCAN": {"cell_angstrom": [10.5, 10.5, 29.0], "elements": "O Si O O Si O O O Si O O O Si Si O O Si O O Si Si Si O O O O O O O Si Si O O Si O Si Si O Si O O O O O O O Si O O Si O Si O Si O Si O O O Si O O O Si O O Si Si O O O O O O Hf O O Hf O Hf O Hf O O Hf O O O O O O Hf O O Hf Hf O O Hf O Hf O O O O O O Hf Hf Hf O Hf O Hf Hf O Hf O O O O Hf O O O Hf Hf O O Hf O O O Hf O O Hf O O O Hf O O O W Ca O O Ca O Ca O O O O Ca W O O O O Ca Ca O", "tags": "11101001111001111000000001101101110011010000100011111010011010010000101122212222121121212211212111112211211111222112112211221221122212111222122111111111111111111111", "positions_angstrom": [[3.121, 7.102, 12.468], [9.627, 9.647, 12.009], [5.982, 6.186, 9.101], [5.727, 4.44, 7.308], [3.016, 7.969, 11.131], [9.86, 3.636, 5.908], [4.069, 10.345, 7.647], [7.712, 7.823, 10.434], [0.719, 1.74, 11.845], [6.814, 3.848, 9.66], [6.002, 7.971, 12.576], [3.89, 1.062, 5.305], [5.192, 7.603, 6.093], [6.058, 0.993, 10.795], [0.812, 5.066, 10.186], [3.222, 5.719, 9.1], [1.649, 6.161, 9.296], [2.062, 2.992, 5.657], [9.553, 6.292, 6.066], [6.739, 4.906, 8.466], [4.602, 10.347, 6.102], [10.162, 10.208, 6.534], [0.714, 2.523, 7.845], [4.682, 3.587, 5.22], [3.867, 2.398, 7.563], [10.204, 0.613, 12.443], [2.236, 1.405, 12.272], [0.279, 1.008, 5.737], [8.871, 2.233, 9.101], [8.571, 8.693, 9.358], [3.622, 2.554, 5.944], [1.732, 7.547, 10.175], [4.787, 1.122, 11.812], [6.929, 8.695, 11.556], [6.201, 0.14, 6.269], [4.479, 6.776, 8.936], [10.036, 7.055, 13.58], [0.601, 1.585, 10.252], [4.22, 1.172, 8.589], [3.164, 0.957, 9.796], [7.399, 4.626, 5.332], [4.439, 8.884, 5.395], [8.222, 4.952, 7.78], [5.248, 6.187, 5.298], [5.648, 1.417, 9.279], [1.017, 6.368, 7.774], [5.783, 4.693, 5.716], [9.318, 7.638, 8.402], [10.237, 5.814, 12.52], [10.42, 4.614, 11.487], [2.95, 9.537, 11.624], [3.308, 0.604, 11.375], [8.075, 9.5, 12.493], [8.778, 4.847, 6.233], [6.307, 9.923, 10.725], [7.301, 9.563, 6.772], [8.658, 9.953, 5.993], [0.543, 3.299, 12.268], [10.461, 8.442, 12.726], [10.303, 7.266, 7.158], [7.346, 1.875, 11.222], [10.142, 0.188, 8.088], [4.367, 7.405, 7.463], [8.035, 2.999, 10.258], [7.586, 9.566, 8.375], [0.325, 8.695, 6.504], [10.347, 1.604, 8.856], [0.586, 2.57, 6.229], [8.976, 4.055, 11.017], [6.732, 8.081, 6.37], [9.559, 9.544, 10.372], [4.305, 7.854, 10.125], [8.884, 9.266, 21.647], [5.385, 6.543, 21.846], [1.885, 8.018, 23.232], [7.095, 2.62, 19.954], [3.626, 1.622, 23.656], [0.131, 0.181, 22.126], [5.378, 4.014, 21.65], [0.131, 5.43, 22.133], [4.638, 7.813, 19.135], [5.387, 8.017, 23.237], [3.451, 5.463, 19.954], [1.065, 10.106, 14.935], [7.132, 0.179, 22.133], [6.062, 6.434, 17.502], [7.13, 1.619, 23.661], [10.385, 5.006, 19.989], [0.135, 9.313, 23.599], [1.882, 6.543, 21.844], [7.103, 10.311, 20.002], [9.085, 3.124, 19.669], [1.881, 1.294, 21.84], [2.798, 7.309, 16.5], [8.879, 2.766, 23.237], [1.018, 6.431, 16.752], [5.431, 3.916, 18.55], [5.785, 9.484, 17.302], [1.996, 0.984, 18.911], [8.418, 4.188, 18.203], [1.879, 2.765, 23.233], [7.138, 9.313, 23.609], [5.75, 3.718, 13.302], [6.001, 1.629, 16.006], [3.634, 6.873, 23.656], [0.122, -0.1, 17.612], [5.383, 1.283, 18.367], [5.054, 2.468, 19.949], [4.729, 7.84, 16.674], [6.927, 2.646, 17.642], [0.131, 1.618, 23.657], [3.632, 5.43, 22.131], [8.884, 6.544, 21.845], [5.288, 9.738, 19.247], [1.79, 4.274, 19.339], [8.881, 1.296, 21.844], [4.254, 0.51, 16.505], [0.55, 2.578, 19.23], [3.637, 9.315, 23.608], [0.136, 6.871, 23.66], [8.537, 1.473, 18.25], [9.014, 10.124, 19.178], [5.39, 9.264, 21.651], [5.382, 1.292, 21.847], [5.7, 7.158, 15.105], [8.886, 8.017, 23.234], [7.132, 5.429, 22.134], [1.637, 4.637, 17.34], [9.473, 6.245, 16.921], [3.632, 0.18, 22.13], [7.122, 4.061, 23.611], [1.888, 9.264, 21.646], [3.79, 0.45, 20.138], [5.379, 2.767, 23.236], [3.067, 2.735, 19.457], [0.288, 0.027, 20.044], [5.469, 5.866, 19.229], [8.873, 4.016, 21.653], [7.136, 6.869, 23.662], [1.879, 4.014, 21.65], [9.137, 6.344, 18.845], [0.124, 4.061, 23.607], [3.628, 4.064, 23.608], [2.514, 1.552, 17.083], [10.312, 0.397, 15.878], [2.41, 8.469, 14.242], [4.054, 4.487, 15.265], [3.239, 9.855, 18.102], [7.032, 8.928, 14.515], [10.466, 2.139, 15.561], [5.002, 6.112, 13.254], [6.696, 3.886, 15.94], [3.908, 1.896, 14.842], [8.739, 10.265, 15.384], [0.719, 7.003, 18.643], [7.551, 5.918, 15.829], [5.25, 3.212, 14.908], [4.166, 9.443, 15.317], [8.7, 8.263, 18.766], [0.696, 6.888, 14.721], [8.56, 7.143, 14.166], [2.378, 8.054, 19.605], [2.051, 3.104, 15.601], [7.282, 5.825, 20.024]]}, "run_times": ["melt and quench of 2 cells with the learned potential PET-MAD, 64 runs (164 atoms): 2,000 to 4,723 s each on 4 vCPUs (AMD EPYC, Intel Xeon).", "r²SCAN relaxation, 128 runs (164 atoms): 108 to 701 s each on 16 vCPUs (AMD EPYC, Intel Xeon).", "HSE06 single point, 4 runs (164 atoms): 412 to 460 s each on 16 vCPUs (AMD EPYC)."]}